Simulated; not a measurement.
{"material": "amorphous SiO₂/largely crystalline HfO₂ with an oxide layer of 50% Be and 50% Nb", "family": "dipole layers between amorphous silica and largely crystalline hafnia", "design": {"dopant": "Nb", "codopant": "Be", "share": 50}, "added_cations_1e14_per_cm2": {"Be": 3.63, "Nb": 3.63}, "method": "Learned potentials made this structure. NEP89 quenched the two films, and PET-MAD relaxed them, and then, with every mass set to 25 u, melted the middle of the stack at 5000 K, held it at 3200 K for 4.5 ps, cooled it to 1400 K in 9 ps and then to 100 K, and relaxed it. r²SCAN at 500 eV (PAW, Γ point, dipole correction) then relaxed it for up to 12 steps, towards 0.12 eV/Å. Atoms tagged 0 stayed where the potentials put them, and those tagged 2 moved as one body. The undoped stacks' and crystalline oxides' values were calculated beforehand in the DFT code, with the same PAW files. A threshold shift is the vacuum step of a blank, which is the same stack with a layer of HfO₂, less this stack's.", "check_against_measurements": "This method missed its check: for six elements, differences between mean shifts were 0.32 V off, where 0.25 was allowed and predicting no change gives 0.44. That supports a large change's direction, and not its size. The other quantities are unchecked. No measured shift was compared for Be. No measured shift was compared for Nb.", "limits": "There is no silicon channel, gate metal or fixed charge, and the layer was put at the interface by hand. The potentials have no explicit long-range electrostatics. PET-MAD's energies favour large dipoles more than r²SCAN's do, so it probably exaggerates differences between layers. The slab's free faces can set its gap. The melt's height is fixed by an assumed volume for each oxide, which the added thickness mostly repeats.", "note": "This is one small glass. Its step scatters from glass to glass by 0.6 to 1.2 V, depending on the layer, so only the mean of many is a prediction. A state's shares are as the DFT code divides it among the atoms, and another division would give other shares.", "zero_of_the_shifts": "The blank only adds HfO₂ to HfO₂, which should shift nothing, yet its vacuum step lies 0.26 ± 0.05 V from that of the stack with no layer, for an unknown cause. So the zero of these shifts is unsure by about that much, and those from the blank were mostly more negative than the measured ones. This layer's mean shift is negative from the blank and positive from the stack with no layer, so the calculation doesn't show which way it moves a threshold.", "threshold_shift_of_all_cells_V": {"mean": -0.103, "standard_error": 0.074, "cells": 126, "mean_from_the_stack_with_no_layer": 0.166}, "r2SCAN": {"vacuum_step_hafnia_less_silica_eV": -1.528, "slab_gap_eV": 3.164, "highest_filled_state_shares": {"O": 0.96, "Si": 0.0, "Hf": 0.04, "Be": 0.0, "Nb": 0.0}, "lowest_empty_state_shares": {"O": 0.33, "Si": 0.0, "Hf": 0.08, "Be": 0.0, "Nb": 0.58}, "threshold_shift_V": 0.113, "largest_force_left_eV_per_angstrom": 0.067, "dopants": {"Be": {"effective_coordination_number": 2.96, "oxygen_bond_angstrom": 1.546, "share_of_its_oxygens_on_Si": 0.33, "share_of_its_oxygens_on_Hf": 0.92}, "Nb": {"effective_coordination_number": 4.54, "oxygen_bond_angstrom": 1.919, "share_of_its_oxygens_on_Si": 0.11, "share_of_its_oxygens_on_Hf": 0.79}}, "Si_O_Si_bridges": 44, "oxygens_on_one_Si": 8, "O_O_bonds": 0}, "structure_from_the_learned_potentials": {"cell_angstrom": [10.5, 10.5, 29.0], "elements": "O O O O O Si Si O Si Si Si O Si Si O O O Si O Si Si O O Si Si Si O O O O O Si O O O O O O O O Si O O O Si O O O O O O O O Si O O O Si Si O Si Si Si O Si O Si O O O O O Hf O O O Hf O Hf O O O O O O O Hf O O O Hf Hf O O O O Hf O O O O O O Hf Hf O Hf O Hf O O Hf O O Hf Hf O O Hf O Hf O Hf O Hf O Hf O O Hf O Hf O O Hf O O O O O O O Hf Hf Be Be Nb O O O O O O Nb O O Be Be O O O O Nb Nb O O", "tags": "1010110000001111001011010011000100110011101000010101110010110100101101102112222212121122122122212121111111122221112221122112111222121212212112111111111111111111111111", "positions_angstrom": [[10.122, 7.576, 10.945], [6.463, 9.793, 5.483], [8.658, 6.351, 12.629], [7.145, 3.904, 5.864], [4.972, 4.896, 13.222], [9.394, 0.819, 9.282], [5.062, 9.721, 6.321], [4.737, 3.018, 6.407], [2.286, 0.317, 6.4], [1.471, 7.931, 7.669], [6.609, 5.971, 8.756], [3.157, 4.156, 8.137], [2.151, 5.32, 12.029], [9.784, 6.086, 11.501], [1.383, 8.197, 9.253], [4.323, 2.276, 13.956], [5.326, 6.929, 8.381], [5.747, 4.28, 6.598], [2.638, 3.937, 12.708], [3.699, 2.698, 7.596], [0.569, 8.828, 10.489], [4.69, 2.919, 11.398], [3.79, 0.089, 5.764], [4.2, 3.466, 12.883], [8.681, 3.822, 6.431], [6.807, 9.943, 8.75], [10.126, 10.087, 10.049], [5.415, 7.412, 12.178], [4.597, 8.189, 6.211], [6.177, 4.528, 8.149], [0.676, 4.201, 8.775], [3.839, 1.993, 10.35], [8.748, 3.639, 8.051], [8.982, 10.395, 5.544], [0.574, 5.496, 12.293], [6.879, 6.45, 10.316], [1.889, 9.407, 7.112], [8.011, 6.479, 8.035], [9.706, 2.266, 9.986], [7.75, 0.634, 9.347], [2.147, 4.117, 9.388], [4.516, 2.015, 8.815], [4.5, 7.217, 14.632], [9.978, 0.842, 7.76], [9.97, 1.032, 6.144], [5.452, 10.163, 7.86], [8.366, 7.775, 5.721], [2.371, 2.689, 10.127], [2.732, 6.909, 7.417], [7.222, 0.477, 14.636], [0.962, 0.732, 5.536], [1.643, 9.3, 11.618], [3.537, 0.56, 11.072], [4.524, 6.467, 13.155], [9.45, 2.54, 5.784], [2.49, 1.681, 7.274], [8.602, 8.366, 14.481], [7.912, 9.303, 6.062], [6.526, 7.871, 11.093], [6.262, 8.984, 9.94], [9.066, 6.73, 6.775], [8.709, 6.749, 14.21], [4.341, 6.862, 7.072], [4.889, 5.607, 6.167], [2.708, 10.334, 12.304], [9.337, 5.275, 6.094], [9.716, 3.769, 9.343], [7.49, 8.848, 12.041], [0.046, 7.358, 7.106], [2.407, 5.316, 10.42], [9.321, 4.942, 10.418], [7.828, 9.237, 7.695], [9.592, 9.298, 21.977], [6.737, 5.408, 19.532], [5.218, 1.711, 16.576], [0.205, 0.548, 21.698], [6.924, 7.548, 23.068], [5.772, 2.298, 23.508], [4.333, 2.296, 21.988], [2.964, 9.29, 23.45], [2.231, 5.665, 15.329], [0.52, 5.799, 23.513], [9.85, 1.853, 19.909], [5.773, 5.802, 23.508], [4.667, 4.524, 16.899], [7.777, 3.145, 15.005], [6.925, 4.049, 23.073], [2.963, 5.793, 23.461], [4.595, 2.417, 19.569], [0.206, 4.046, 21.701], [9.59, 2.298, 21.98], [9.4, 7.446, 18.84], [2.927, 0.547, 21.502], [5.453, 4.046, 21.692], [2.964, 2.289, 23.466], [2.432, 4.734, 18.023], [9.591, 5.798, 21.976], [1.907, 2.529, 19.195], [0.521, 2.296, 23.517], [8.657, 5.999, 17.672], [9.468, 5.475, 19.92], [7.581, 8.294, 18.882], [9.624, 9.542, 19.86], [4.901, 9.752, 17.789], [3.68, 6.149, 16.446], [0.04, 4.028, 15.596], [8.665, 4.762, 16.095], [5.454, 7.544, 21.682], [4.336, 5.794, 21.987], [2.93, 7.534, 21.502], [8.212, 2.302, 23.445], [3.502, 0.858, 15.15], [8.37, 1.136, 17.252], [4.197, 6.143, 19.856], [1.673, 7.544, 23.087], [1.671, 4.043, 23.093], [8.18, 4.048, 21.488], [3.009, 6.56, 12.584], [0.484, 2.321, 16.585], [8.18, 0.552, 21.488], [6.921, 0.549, 23.071], [3.197, 0.14, 17.772], [3.689, 3.085, 17.857], [8.212, 9.299, 23.438], [8.358, 0.536, 19.236], [4.515, 8.9, 19.741], [1.171, 0.743, 19.73], [2.928, 4.036, 21.509], [0.522, 9.296, 23.515], [4.337, 9.295, 21.979], [4.719, 9.74, 15.701], [1.673, 0.544, 23.089], [2.643, 7.782, 17.385], [0.208, 7.549, 21.693], [0.934, 4.403, 19.308], [5.773, 9.298, 23.501], [8.212, 5.802, 23.44], [1.034, 6.481, 19.364], [8.182, 7.546, 21.486], [10.383, 8.363, 17.357], [7.34, 2.429, 19.632], [5.451, 0.548, 21.686], [5.927, 7.275, 19.37], [2.715, 7.483, 19.439], [5.942, 1.767, 19.39], [4.346, 8.8, 14.536], [8.032, 4.215, 19.164], [7.542, 5.947, 14.952], [1.737, 9.299, 19.397], [7.444, 3.66, 17.4], [9.751, 0.088, 12.964], [5.173, 7.627, 17.577], [3.763, 9.719, 13.404], [7.098, 1.877, 16.081], [1.925, 9.943, 15.568], [10.04, 3.711, 18.082], [0.767, 5.349, 15.18], [0.428, 0.803, 13.779], [6.295, 0.337, 18.821], [10.038, 6.282, 14.976], [2.484, 2.279, 16.305], [1.917, 0.866, 13.303], [8.197, 9.856, 13.477], [1.459, 9.382, 17.24], [10.428, 1.339, 15.088], [0.508, 0.563, 17.83]]}, "structure_after_r2SCAN": {"cell_angstrom": [10.5, 10.5, 29.0], "elements": "O O O O O Si Si O Si Si Si O Si Si O O O Si O Si Si O O Si Si Si O O O O O Si O O O O O O O O Si O O O Si O O O O O O O O Si O O O Si Si O Si Si Si O Si O Si O O O O O Hf O O O Hf O Hf O O O O O O O Hf O O O Hf Hf O O O O Hf O O O O O O Hf Hf O Hf O Hf O O Hf O O Hf Hf O O Hf O Hf O Hf O Hf O Hf O O Hf O Hf O O Hf O O O O O O O Hf Hf Be Be Nb O O O O O O Nb O O Be Be O O O O Nb Nb O O", "tags": "1010110000001111001011010011000100110011101000010101110010110100101101102112222212121122122122212121111111122221112221122112111222121212212112111111111111111111111111", "positions_angstrom": [[10.091, 7.546, 10.898], [6.463, 9.793, 5.483], [8.624, 6.325, 12.562], [7.145, 3.904, 5.864], [4.946, 4.814, 13.16], [9.391, 0.809, 9.275], [5.062, 9.721, 6.321], [4.737, 3.018, 6.407], [2.286, 0.317, 6.4], [1.471, 7.931, 7.669], [6.609, 5.971, 8.756], [3.157, 4.156, 8.137], [2.126, 5.265, 12.009], [9.767, 6.059, 11.459], [1.386, 8.172, 9.247], [4.293, 2.192, 13.912], [5.326, 6.929, 8.381], [5.747, 4.28, 6.598], [2.599, 3.874, 12.681], [3.699, 2.698, 7.596], [0.538, 8.793, 10.456], [4.651, 2.843, 11.375], [3.79, 0.089, 5.764], [4.157, 3.384, 12.85], [8.681, 3.822, 6.431], [6.807, 9.943, 8.75], [10.114, 10.054, 10.001], [5.391, 7.359, 12.11], [4.597, 8.189, 6.211], [6.177, 4.528, 8.149], [0.676, 4.201, 8.775], [3.807, 1.94, 10.318], [8.748, 3.639, 8.051], [8.982, 10.395, 5.544], [0.552, 5.461, 12.251], [6.892, 6.418, 10.307], [1.889, 9.407, 7.112], [8.011, 6.479, 8.035], [9.718, 2.249, 9.982], [7.745, 0.639, 9.342], [2.142, 4.082, 9.376], [4.516, 2.015, 8.815], [4.48, 7.112, 14.536], [9.978, 0.842, 7.76], [9.97, 1.032, 6.144], [5.452, 10.163, 7.86], [8.366, 7.775, 5.721], [2.342, 2.637, 10.089], [2.732, 6.909, 7.417], [7.162, 0.395, 14.445], [0.962, 0.732, 5.536], [1.609, 9.232, 11.59], [3.506, 0.484, 10.98], [4.515, 6.384, 13.062], [9.45, 2.54, 5.784], [2.49, 1.681, 7.274], [8.704, 8.342, 14.406], [7.912, 9.303, 6.062], [6.523, 7.837, 11.062], [6.268, 8.966, 9.926], [9.066, 6.73, 6.775], [8.689, 6.729, 14.136], [4.341, 6.862, 7.072], [4.889, 5.607, 6.167], [2.696, 10.262, 12.22], [9.337, 5.275, 6.094], [9.72, 3.748, 9.335], [7.506, 8.773, 12.009], [0.046, 7.358, 7.106], [2.416, 5.266, 10.411], [9.296, 4.916, 10.391], [7.828, 9.237, 7.695], [9.479, 9.036, 21.746], [6.67, 5.15, 19.306], [5.136, 1.598, 16.438], [0.092, 0.286, 21.467], [6.81, 7.285, 22.837], [5.659, 2.036, 23.277], [4.22, 2.034, 21.757], [2.851, 9.027, 23.219], [2.175, 5.496, 15.156], [0.407, 5.536, 23.282], [9.728, 1.58, 19.683], [5.66, 5.539, 23.277], [4.592, 4.334, 16.736], [7.666, 3.041, 14.777], [6.811, 3.786, 22.842], [2.85, 5.53, 23.23], [4.493, 2.163, 19.386], [0.092, 3.784, 21.47], [9.476, 2.036, 21.749], [9.349, 7.225, 18.613], [2.814, 0.284, 21.272], [5.339, 3.784, 21.461], [2.851, 2.026, 23.236], [2.334, 4.527, 17.862], [9.478, 5.536, 21.745], [1.776, 2.294, 18.98], [0.407, 2.033, 23.286], [8.591, 5.769, 17.484], [9.394, 5.233, 19.715], [7.499, 8.073, 18.663], [9.55, 9.29, 19.628], [4.827, 9.486, 17.61], [3.657, 5.973, 16.243], [-0.034, 3.863, 15.462], [8.564, 4.616, 15.848], [5.341, 7.282, 21.451], [4.222, 5.532, 21.756], [2.817, 7.272, 21.271], [8.098, 2.04, 23.214], [3.472, 0.702, 15.052], [8.256, 0.942, 17.035], [4.107, 5.898, 19.624], [1.559, 7.281, 22.856], [1.558, 3.781, 22.862], [8.067, 3.786, 21.258], [2.998, 6.508, 12.521], [0.404, 2.147, 16.448], [8.067, 0.29, 21.257], [6.808, 0.286, 22.84], [3.145, -0.065, 17.487], [3.604, 2.898, 17.686], [8.098, 9.036, 23.207], [8.244, 0.277, 19.0], [4.411, 8.644, 19.529], [1.07, 0.489, 19.517], [2.815, 3.774, 21.278], [0.408, 9.034, 23.284], [4.224, 9.032, 21.748], [4.75, 9.595, 15.547], [1.56, 0.282, 22.858], [2.618, 7.595, 17.179], [0.095, 7.286, 21.462], [0.846, 4.196, 19.136], [5.659, 9.036, 23.27], [8.099, 5.54, 23.209], [0.914, 6.292, 19.114], [8.069, 7.284, 21.255], [10.335, 8.122, 17.122], [7.232, 2.181, 19.394], [5.337, 0.286, 21.455], [5.875, 7.017, 19.173], [2.626, 7.251, 19.214], [5.84, 1.521, 19.178], [4.353, 8.689, 14.388], [7.974, 3.958, 18.948], [7.475, 5.964, 14.846], [1.674, 9.081, 19.152], [7.377, 3.458, 17.172], [9.775, 0.044, 12.757], [5.131, 7.373, 17.384], [3.765, 9.629, 13.282], [7.0, 1.774, 15.896], [1.883, 9.725, 15.334], [9.941, 3.473, 17.941], [0.709, 5.174, 15.047], [0.413, 0.717, 13.635], [6.187, 0.089, 18.628], [9.985, 6.119, 14.852], [2.394, 2.107, 16.151], [1.921, 0.806, 13.219], [8.252, 9.816, 13.379], [1.39, 9.168, 16.991], [10.346, 1.164, 14.95], [0.44, 0.325, 17.61]]}, "run_times": ["melt and quench of 2 cells with the learned potential PET-MAD, 64 runs (166 atoms): 3,505 to 8,430 s each on 4 vCPUs (AMD EPYC).", "r²SCAN relaxation, 128 runs (166 atoms): 115 to 928 s each on 16 vCPUs (AMD EPYC, Intel Xeon).", "HSE06 single point, 4 runs (166 atoms): 408 to 660 s each on 16 vCPUs (AMD EPYC, Intel Xeon)."]}